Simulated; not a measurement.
{"reaction": "RhHBr2 → RhBr + HBr", "what": "Reductive elimination of H–Br from dibromohydridorhodium, in the gas", "about": "Each species is calculated as one uncharged molecule in vacuum, in its lowest form found, whatever its form in a real solid, liquid or vapour. Molecules are chosen to fill series, and some have never been made.", "series": ["Reductive elimination of H–Br from MHBr2, in the gas", "Reductive elimination of H–X from RhHX2, in the gas"], "method": {"program": "The DFT code, in Gaussian basis sets, with all electrons and scalar relativity (X2C).", "structures": "Shapes, conformers and spins were searched with the learned potential OrbMol-v2. The lowest few of each spin were then relaxed in PBE0-D3(BJ), which also gave the harmonic vibrations. That used x2c-TZVPPall on C and H, and the energies' basis on other atoms.", "energies": "Single points on those structures, each with a search for lower electronic states, in x2c-TZVPPall (quadruple zeta from K on) with added diffuse functions, and with no counterpoise correction. Open shells are unrestricted, and so is a singlet where that lowers it. Each species has the spin that is lowest in ωB97M-V, which is the main method. ωB97M(2) is a double hybrid. Its second-order term can fail badly for a partly filled d shell, above all in the first row.", "CCSD(T)": "On restricted Hartree–Fock orbitals, in x2c-TZVPPall, plus MP2's change on going to x2c-QZVPPall with added diffuse functions. Hf to Hg instead have cc-pwCVTZ-PP and cc-pwCVQZ-PP, with core potentials. The valence is correlated, with any shells just under it, and the rest is frozen. It isn't extrapolated to a complete basis.", "thermal_terms": "An ideal gas at 1 bar, of rigid rotors with PBE0-D3(BJ)'s unscaled harmonic vibrations. The entropy of modes under about 100 cm⁻¹ is damped by Grimme's formula. Only one conformer counts, so entropies and free energies of floppy molecules are rough. All the methods share these terms, and the spin–orbit shift.", "charges_and_bond_orders": "Intrinsic charges and spin populations come from the DFT code's own form of intrinsic atomic orbitals, and bond orders are Wiberg–Mayer indices in similar orbitals.", "spin_orbit_coupling": "Its shift is that of self-consistent two-component PBE0, in a triple-zeta basis with spin–orbit core potentials on heavy atoms. A light degenerate radical has its first-order lowering instead, and a free F, Cl or Br atom has its hydride's shift plus that lowering (an atom's from the DFT code's built-in PBE atom)."}, "check_against_measurements": "This reaction counts as unchecked, as the check had too few cases like it. On 16 measured enthalpies of reductive elimination (of H2, CH4, SiH4 or a halogen, mostly from groups 13 and 14), ωB97M-V is off by a mean of 11 kJ/mol (3.7%), and passes the marks that were set beforehand.", "check_of_the_search": "Of 139 random reactions that were searched again, with 2.5 times the effort and other random starts, 0 of 263 species and 2 of 32 saddles came out over 4 kJ/mol lower. The largest fall in a barrier was 41 kJ/mol (13%). The reaction enthalpies moved by a mean of 0.1 kJ/mol (0.04%). That leaves out 1 whose repeat hadn't ended.", "doubts": ["RhBr has a degenerate ground state, whose spin–orbit lowering (about 14 kJ/mol to first order) is treated only roughly, and may be missed in part or wholly. Every method shares that error.", "Some of these results are doubtful; see the notes after them."], "products_less_reactants": {"enthalpy_at_298_K_kJ_per_mol": {"ωB97M-V": 102.4, "PBE0-D3(BJ)": 119.8, "r²SCAN-D4": 159.5, "ωB97M(2)": 135.2, "CCSD(T)": 137.7}, "agreement": "The 5 values agree on its sign. They span 57 kJ/mol, or 56% of ωB97M-V's.", "its_parts_kJ_per_mol": {"ωB97M-V electronic energy": 108.5, "spin–orbit shift": -2.8, "PBE0-D3(BJ) zero-point energy": -6.6, "heating to 298 K": 3.3}, "PBE0-D3(BJ)_entropy_at_298_K_J_per_mol_K": 129, "ωB97M-V_Gibbs_energy_at_1_bar_kJ_per_mol": {"298 K": 64, "500 K": 37, "700 K": 10}, "D3(BJ)_dispersion's_part_of_PBE0's_value_kJ_per_mol": 6.1}, "barrier": {"path": "One step, in the reactant's spin, in which a hydrogen moves from the centre to the ligand, which leaves. No other mechanism was searched, and one may be faster. No saddle in the product's spin was searched, nor the crossing to it, so the real rate may be higher or lower by powers of ten.", "search": "It's the lowest found in 16 tries with the learned potential OrbMol-v2, refined in PBE0-D3(BJ). It was followed downhill to both sides in PBE0-D3(BJ) too.", "check_against_measurements": "This reaction counts as unchecked, as the check had too few cases like it. A check on 9 measured activation energies (of β-hydride elimination from alkyls of B, Al and Ga, and of the decay of SiH4, Si2H6 and GeH4) missed its marks, as only 5 gave a saddle in PBE0. With ωB97M-V added for such saddles, 9 of the same cases give one, and ωB97M-V is off by a mean of 10 kJ/mol (6.3%), and most on Si2H6, whose saddle lies under its products. Its changes between like molecules are 83% off, and too few are clear for a verdict.", "notes": ["The saddle is a singlet, and leads to products of that spin or to their complex. Reaching the triplet product needs a change of spin, and a saddle in that spin may lie lower.", "In enthalpy the saddle lies below the separate products, so parting those takes more than this barrier."], "from_the_separate_reactants_to_the_saddle_without_tunnelling": {"enthalpy_at_298_K_kJ_per_mol": {"ωB97M-V": 80.7, "PBE0-D3(BJ)": 92.5, "r²SCAN-D4": 130.3, "ωB97M(2)": 110.2}, "agreement": "The 4 values agree on its sign. They span 50 kJ/mol, or 61% of ωB97M-V's.", "no_value": {"CCSD(T)": "A species has opposed spins, which this run wasn't set up to hold."}, "its_parts_kJ_per_mol": {"ωB97M-V electronic energy": 85.1, "spin–orbit shift": 3.3, "PBE0-D3(BJ) zero-point energy": -7.2, "heating to 298 K": -0.5}, "PBE0-D3(BJ)_entropy_at_298_K_J_per_mol_K": 0, "ωB97M-V_Gibbs_energy_at_1_bar_kJ_per_mol": {"298 K": 81, "500 K": 81, "700 K": 80}, "D3(BJ)_dispersion's_part_of_PBE0's_value_kJ_per_mol": -0.9}, "saddle_in_PBE0-D3(BJ)": {"imaginary_wavenumber_cm⁻¹": 99, "breaking": [{"bond": "Rh–H", "length_Å": 1.988, "order": 0.09}, {"bond": "Rh–Br", "length_Å": 2.618, "order": 0.35}], "forming": [{"bond": "Br–H", "length_Å": 1.521, "order": 0.74}], "moving_hydrogen's_intrinsic_charge_e": 0.17, "centre's_intrinsic_charge_e": 0.42, "atoms_Å": "Rh 0.000 0.000 0.000; H 1.938 0.182 0.406; Br 2.224 1.193 -0.694; Br 0.963 -1.266 1.806"}}, "rates": {"method": "Transition-state theory for this one path, with no tunnelling or recrossing. It's capped where the step or its reverse would outrun the collisions of hard spheres 5 Å across. No saddle in the product's spin was searched, nor the crossing to it, so the real rate may be higher or lower by powers of ten. It's the forward rate alone, in the high-pressure limit, so a small molecule at a reactor's pressure can be far slower, and a surface far faster. The rates aren't checked against measurements, and an error of 10 kJ/mol changes one 8-fold at 300 °C. The methods share their entropies, whose error can be tenfold too, and isn't in the spread.", "200 °C": {"log10_of_the_rate_per_s": {"ωB97M-V": 4.1, "PBE0-D3(BJ)": 2.8, "r²SCAN-D4": -1.4, "ωB97M(2)": 0.8}, "spread_across_methods_in_powers_of_ten": 5.5, "in_ωB97M-V": {"set_by": "the saddle", "ΔH_kJ_per_mol": 80, "log10_of_the_prefactor_of_exp(−ΔH/RT)_per_s": 12.9}}, "300 °C": {"log10_of_the_rate_per_s": {"ωB97M-V": 5.7, "PBE0-D3(BJ)": 4.7, "r²SCAN-D4": 1.2, "ωB97M(2)": 3.1}, "spread_across_methods_in_powers_of_ten": 4.5, "in_ωB97M-V": {"set_by": "the saddle", "ΔH_kJ_per_mol": 79, "log10_of_the_prefactor_of_exp(−ΔH/RT)_per_s": 13.0}}, "400 °C": {"log10_of_the_rate_per_s": {"ωB97M-V": 6.9, "PBE0-D3(BJ)": 6.0, "r²SCAN-D4": 3.1, "ωB97M(2)": 4.6}, "spread_across_methods_in_powers_of_ten": 3.8, "in_ωB97M-V": {"set_by": "the saddle", "ΔH_kJ_per_mol": 79, "log10_of_the_prefactor_of_exp(−ΔH/RT)_per_s": 13.0}}}, "species": [{"species": "RhHBr2", "name": "dibromohydridorhodium", "formula": "HBr2Rh", "spin": "singlet", "spins_tried": ["singlet", "triplet", "quintet"], "electronic_energies_of_other_low_spins_over_this_one_kJ_per_mol": {"triplet": {"ωB97M-V": 1.5, "PBE0-D3(BJ)": -11.9, "r²SCAN-D4": -19.8, "ωB97M(2)": 6.2}}, "starts_relaxed": {"by the learned potential": 42, "by DFT, until clearly higher": 15}, "in_PBE0-D3(BJ)": {"bonds_to_the_centre": [{"ligand": "H", "count": 1, "distances_Å": {"Rh–H": 1.495}, "bond_order": 0.84, "relaxed_force_constant_N_per_m": 316, "ligand's_intrinsic_charge_e": 0.03}, {"ligand": "Br", "count": 2, "distances_Å": {"Rh–Br": 2.291}, "bond_order": 0.91, "relaxed_force_constant_N_per_m": 245, "ligand's_intrinsic_charge_e": -0.25}], "angles_degrees": {"Br–Rh–Br": [107], "Br–Rh–H": [91]}, "centre's_charge_e": {"intrinsic": 0.46, "Bader": 0.49}, "dipole_moment_D": 2.41, "highest_filled_level_eV": -7.43, "orbital_gap_eV": 3.19, "zero_point_energy_kJ_per_mol": 24.0, "entropy_at_298_K_J_per_mol_K": 332, "strongest_harmonic_infrared_bands_[cm⁻¹,km/mol]": [[288, 8], [318, 14], [466, 9], [557, 1], [2320, 10]], "atoms_Å": "Rh 0.000 0.000 0.000; H 1.310 -0.661 -0.284; Br 1.032 2.036 0.197; Br -0.062 -0.944 2.087"}}, {"species": "RhBr", "name": "rhodium monobromide", "formula": "BrRh", "spin": "triplet", "⟨S²⟩_in_ωB97M-V": 2.003, "spins_tried": ["singlet", "triplet", "quintet"], "electronic_energies_of_other_low_spins_over_this_one_kJ_per_mol": {"broken-symmetry singlet (a mixture of spins, with ⟨S²⟩ = 0.90 in ωB97M-V)": {"ωB97M-V": 26.7, "PBE0-D3(BJ)": 30.0, "r²SCAN-D4": 36.2, "ωB97M(2)": 29.0}}, "starts_relaxed": {"by the learned potential": 26, "by DFT, until clearly higher": 3}, "in_PBE0-D3(BJ)": {"bonds_to_the_centre": [{"ligand": "Br", "count": 1, "distances_Å": {"Rh–Br": 2.385}, "bond_order": 0.81, "relaxed_force_constant_N_per_m": 177, "ligand's_intrinsic_charge_e": -0.51}], "centre's_charge_e": {"intrinsic": 0.51, "Bader": 0.49}, "centre's_intrinsic_spin_population": 1.96, "dipole_moment_D": 4.94, "highest_filled_level_eV": -6.59, "orbital_gap_eV": 3.28, "zero_point_energy_kJ_per_mol": 1.5, "entropy_at_298_K_J_per_mol_K": 262, "strongest_harmonic_infrared_bands_[cm⁻¹,km/mol]": [[258, 13]], "atoms_Å": "Rh 0.000 0.000 0.000; Br -1.425 -1.845 -0.501"}}, {"species": "HBr", "name": "hydrogen bromide", "formula": "HBr", "smiles": "Br", "spin": "singlet"}], "notes_on_the_results": {"doubts": ["ωB97M-V's reaction energy is 35 kJ/mol below CCSD(T)'s 144 (both electronic), so the main value is unsure.", "Without the double hybrid the functionals' values of the barrier still span 50 kJ/mol, and no CCSD(T) decides between them.", "The methods disagree on the spin of RhHBr2: the triplet is lower in PBE0-D3(BJ) and r²SCAN-D4. Every value is for the singlet.", "In ωB97M-V, the saddle is a mixture of spins (⟨S²⟩ is 0.82, against 0.00 for a pure singlet), and its energy isn't corrected for that.", "The DFT code warned of the saddle in ωB97M-V (changed spin), so that method's value is less sure.", "The DFT code warned of the saddle in ωB97M(2) (changed spin), so that method's value is less sure.", "The DFT code warned of the saddle in r²SCAN-D4 (changed spin), so that method's value is less sure.", "The DFT code warned of RhBr in r²SCAN-D4 (unstable start), so that method's value is less sure."]}, "run_times": ["search over shapes, conformers and spins, with the learned potential OrbMol-v2, 3 runs (2 to 4 atoms): 9 to 22 s each on 4 vCPUs (AMD EPYC, Intel Xeon).", "PBE0-D3(BJ) relaxations and vibrations, in the DFT code, 3 runs (2 to 4 atoms): 6 to 3,399 s each on 4 vCPUs (AMD EPYC).", "single points in four functionals, with PBE0's charges and bond orders, in the DFT code, 6 runs (2 to 4 atoms): 10 to 385 s each on 4 vCPUs (AMD EPYC).", "PBE0 single points without and with spin–orbit coupling, in the DFT code, 4 runs (2 to 4 atoms): 3 to 313 s each on 4 vCPUs (AMD EPYC).", "CCSD(T) in a triple-zeta basis, and MP2 in a quadruple-zeta one, in the DFT code, 2 runs (4 atoms): 35 to 50 s each on 8 vCPUs (AMD EPYC).", "CCSD(T) in a triple-zeta basis, and MP2 in a quadruple-zeta one, in the DFT code, 2 runs (2 atoms): 3 to 87 s each on 4 vCPUs (AMD EPYC).", "search for the saddle point, with the learned potential OrbMol-v2 (4 atoms): 47 s on 4 vCPUs (AMD EPYC).", "PBE0-D3(BJ) saddle search and vibrations, in the DFT code (4 atoms): 968 s on 4 vCPUs (AMD EPYC)."]}